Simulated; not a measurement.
{"series": "Core levels of the products of the adsorption of the β-diketones on bare monoclinic HfO₂(-111)", "what_changes": "the end groups", "about": "These values are gathered from the members' own records, and the series may have further members that aren't given here. A pair of members is compared in the methods that have both. The methods disagree on it if two put it in opposite orders, each by more than any stated margin, and it's otherwise too close to tell if one is within that margin. Signs are counted likewise. A percentage is null where the mean size is within the margin. Agreement between methods doesn't show that they're right.", "quantities": [{"quantity": "O 1s binding energy from the clean face's vacuum level, in eV", "methods_and_checks": ["Plane-wave PAW DFT in VASP 6.6.1, as the difference of total energies with and without a core hole, corrected on a surface for the hole's periodic images. Each functional takes the same structure, which r²SCAN+rVV10 in our DFT code relaxed, mostly from a learned potential's proposal. Each element's binding energies are tied to one measured line, so the functionals' agreement on their size shows little, and it's their changes between members that test them. The runs have a frozen core, and on our test molecules r²SCAN's 2p shifts of Al, Si, P and S were on average 6 to 7% larger than all-electron PySCF's, by up to 0.6 eV, and some metals' were off by as large a share or more. A small shift whose initial- and final-state parts nearly cancel can be off by a larger one. A member with unlike atoms of an element gives the sort that its note names. Unless the quantity names an element, that atom can be of another element from one member to the next, as the one that binds comes first. Outside metals each face has its own zero, its vacuum level, so a change of binding energy between faces includes that of their potentials, and spectra wouldn't show it as it stands. Members can differ in their site and coverage, and their own records have the known errors."], "members": [{"member": "Hacac", "note": "1s of O in C5H7O2, bonded to C, and to Hf of the surface; its sort is unchecked against measurements", "r²SCAN": 536.79, "HSE06": 536.74, "PBEsol": 536.88}, {"member": "Hhfac", "note": "1s of O in C5HF6O2, bonded to C, and to Hf of the surface; its own record has a doubt; its sort is unchecked against measurements. Its energy was slow to settle, probably as electrons drifted into a level that the hole pulls down, so every functional's value may include some or all of that transfer.", "r²SCAN": 537.41, "HSE06": 537.38, "PBEsol": 537.42}], "agreement": {"margin": 0.1, "all methods": {"on_each_member's_sign": {"agree": 2, "disagree": 0}, "on_each_pair's_order": {"agree": 1, "disagree": 0}}, "HSE06 against r²SCAN": {"on_each_member's_sign": {"agree": 2, "disagree": 0}, "on_each_pair's_order": {"agree": 1, "disagree": 0}, "mean_difference": -0.04, "mean_absolute_difference_as_percent_of_the_mean_size": 0.0, "mean_absolute_difference_in_changes_between_members_as_percent_of_their_mean_size": 3.2}, "PBEsol against r²SCAN": {"on_each_member's_sign": {"agree": 2, "disagree": 0}, "on_each_pair's_order": {"agree": 1, "disagree": 0}, "mean_difference": 0.05, "mean_absolute_difference_as_percent_of_the_mean_size": 0.0, "mean_absolute_difference_in_changes_between_members_as_percent_of_their_mean_size": 12.9}}}, {"quantity": "shift of the named atom's line from the free molecule's, in eV", "methods_and_checks": ["Plane-wave PAW DFT in VASP 6.6.1, as the difference of total energies with and without a core hole, corrected on a surface for the hole's periodic images. Each functional takes the same structure, which r²SCAN+rVV10 in our DFT code relaxed, mostly from a learned potential's proposal. Each element's binding energies are tied to one measured line, so the functionals' agreement on their size shows little, and it's their changes between members that test them. The runs have a frozen core, and on our test molecules r²SCAN's 2p shifts of Al, Si, P and S were on average 6 to 7% larger than all-electron PySCF's, by up to 0.6 eV, and some metals' were off by as large a share or more. A small shift whose initial- and final-state parts nearly cancel can be off by a larger one. A member with unlike atoms of an element gives the sort that its note names. Unless the quantity names an element, that atom can be of another element from one member to the next, as the one that binds comes first. Outside metals each face has its own zero, its vacuum level, so a change of binding energy between faces includes that of their potentials, and spectra wouldn't show it as it stands. Members can differ in their site and coverage, and their own records have the known errors."], "members": [{"member": "Hacac", "note": "1s of O in C5H7O2, bonded to C, and to Hf of the surface; counted from free Hacac's O bonded to C; its sort is unchecked against measurements", "r²SCAN": -0.42, "HSE06": -0.44, "PBEsol": -0.45}, {"member": "Hhfac", "note": "1s of F in C5HF6O2, bonded to C, and to Hf of the surface; counted from free Hhfac's F bonded to C (the mean of 6 such atoms, at 694.49 eV in r²SCAN, which lie from 694.41 to 694.63); its sort is unchecked against measurements", "r²SCAN": -0.74, "HSE06": -0.76, "PBEsol": -0.81}], "agreement": {"margin": 0.1, "all methods": {"on_each_member's_sign": {"agree": 2, "disagree": 0}, "on_each_pair's_order": {"agree": 1, "disagree": 0}}, "HSE06 against r²SCAN": {"on_each_member's_sign": {"agree": 2, "disagree": 0}, "on_each_pair's_order": {"agree": 1, "disagree": 0}, "mean_difference": -0.02, "mean_absolute_difference_as_percent_of_the_mean_size": 3.4, "mean_absolute_difference_in_changes_between_members_as_percent_of_their_mean_size": 0.0}, "PBEsol against r²SCAN": {"on_each_member's_sign": {"agree": 2, "disagree": 0}, "on_each_pair's_order": {"agree": 1, "disagree": 0}, "mean_difference": -0.05, "mean_absolute_difference_as_percent_of_the_mean_size": 8.6, "mean_absolute_difference_in_changes_between_members_as_percent_of_their_mean_size": 12.5}}}, {"quantity": "C 1s binding energy from the clean face's vacuum level, in eV", "methods_and_checks": ["Plane-wave PAW DFT in VASP 6.6.1, as the difference of total energies with and without a core hole, corrected on a surface for the hole's periodic images. Each functional takes the same structure, which r²SCAN+rVV10 in our DFT code relaxed, mostly from a learned potential's proposal. Each element's binding energies are tied to one measured line, so the functionals' agreement on their size shows little, and it's their changes between members that test them. The runs have a frozen core, and on our test molecules r²SCAN's 2p shifts of Al, Si, P and S were on average 6 to 7% larger than all-electron PySCF's, by up to 0.6 eV, and some metals' were off by as large a share or more. A small shift whose initial- and final-state parts nearly cancel can be off by a larger one. A member with unlike atoms of an element gives the sort that its note names. Unless the quantity names an element, that atom can be of another element from one member to the next, as the one that binds comes first. Outside metals each face has its own zero, its vacuum level, so a change of binding energy between faces includes that of their potentials, and spectra wouldn't show it as it stands. Members can differ in their site and coverage, and their own records have the known errors."], "members": [{"member": "Hacac", "note": "1s of C in C5H7O2, bonded to O and 2 C; its own record has a doubt; its sort is unchecked against measurements. Its energy was slow to settle, probably as electrons drifted into a level that the hole pulls down, so every functional's value may include some or all of that transfer.", "HSE06": 292.52, "PBEsol": 292.27}, {"member": "Hhfac", "note": "1s of C in C5HF6O2, bonded to O and 2 C; its own record has a doubt; its sort is unchecked against measurements. Its energy was slow to settle, probably as electrons drifted into a level that the hole pulls down, so every functional's value may include some or all of that transfer.", "r²SCAN": 292.91, "HSE06": 293.24, "PBEsol": 292.81}]}, {"quantity": "shift from the substrate's own line, of a surface atom that the species has changed, in eV", "methods_and_checks": ["Plane-wave PAW DFT in VASP 6.6.1, as the difference of total energies with and without a core hole, corrected on a surface for the hole's periodic images. Each functional takes the same structure, which r²SCAN+rVV10 in our DFT code relaxed, mostly from a learned potential's proposal. Each element's binding energies are tied to one measured line, so the functionals' agreement on their size shows little, and it's their changes between members that test them. The runs have a frozen core, and on our test molecules r²SCAN's 2p shifts of Al, Si, P and S were on average 6 to 7% larger than all-electron PySCF's, by up to 0.6 eV, and some metals' were off by as large a share or more. A small shift whose initial- and final-state parts nearly cancel can be off by a larger one. A member with unlike atoms of an element gives the sort that its note names. Unless the quantity names an element, that atom can be of another element from one member to the next, as the one that binds comes first. Outside metals each face has its own zero, its vacuum level, so a change of binding energy between faces includes that of their potentials, and spectra wouldn't show it as it stands. Members can differ in their site and coverage, and their own records have the known errors."], "members": [{"member": "Hacac", "note": "4f7/2 of surface Hf bonded to 6 O, and to O of the species; its sort is unchecked against measurements", "r²SCAN": 0.09, "HSE06": 0.11, "PBEsol": 0.08}, {"member": "Hhfac", "note": "4f7/2 of surface Hf bonded to 6 O, and to O of the species; its sort is unchecked against measurements", "r²SCAN": -0.15, "HSE06": -0.13, "PBEsol": -0.14}], "agreement": {"margin": 0.1, "all methods": {"on_each_member's_sign": {"agree": 1, "disagree": 0, "too_close_to_tell": 1}, "on_each_pair's_order": {"agree": 1, "disagree": 0}}, "HSE06 against r²SCAN": {"on_each_member's_sign": {"agree": 1, "disagree": 0, "too_close_to_tell": 1}, "on_each_pair's_order": {"agree": 1, "disagree": 0}, "mean_difference": 0.02, "mean_absolute_difference_as_percent_of_the_mean_size": 16.7, "mean_absolute_difference_in_changes_between_members_as_percent_of_their_mean_size": 0.0}, "PBEsol against r²SCAN": {"on_each_member's_sign": {"agree": 1, "disagree": 0, "too_close_to_tell": 1}, "on_each_pair's_order": {"agree": 1, "disagree": 0}, "mean_difference": 0.0, "mean_absolute_difference_as_percent_of_the_mean_size": 8.3, "mean_absolute_difference_in_changes_between_members_as_percent_of_their_mean_size": 8.3}}}]}